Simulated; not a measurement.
{"material": "amorphous Ti₀.₇Si₀.₃O₁.₂₂N₀.₅₂ on GaN", "family": "amorphous insulators on GaN and silicon carbide", "design": {"channel": "GaN", "host": "Ti", "guest": "Si", "share": 0.3, "nitrogen": 0.3}, "what": "one periodic stack of amorphous Ti₀.₇Si₀.₃O₁.₂₂N₀.₅₂ and GaN(0001), with two interfaces", "formula": "Ga120Ti30H18N144O59Si13", "method": "Quenched from the melt with the learned potential PET-MAD, and partly relaxed in r²SCAN with the channel's inner planes held. The barriers use this stack's line-up, HSE06 edges for the channel, and dielectric-dependent PBE0 edges for the vibrating glass. The channel is two mirrored halves, whose backs are capped with hydrogen and face each other across a gap.", "check_against_measurements": {"summary": "Barriers for holes were compared with 18 photoemission values from three groups, mostly of simple oxides on GaN. A change of insulator within one group's values was 0.63 eV off, against 1.03 eV for predicting no change, but among the metal oxides alone it was hardly better than predicting no change. Barriers for electrons failed the same check (1.6 eV off, no better than no change), and oxynitrides, the interface's own dipole and the other properties are unchecked.", "properties": {"barrier for holes": {"bar": "missed, with an error in a change of 0.63 eV, where 0.5 was allowed and predicting no change gives 1.03", "least_change_taken_as_resolved": "0.65 eV"}}, "failed": {"barrier for electrons": "an error in a change of 1.63 eV, against a bar of 0.50 and 1.60 for predicting no change"}}, "known_limit": "Against 12 measured cases on GaN and SiC, ten of this method's conduction edges were within about 0.8 eV, as often high as low. MgO's was about 3 eV too low, and that of an oxide of Al and Ti 1.5 eV too high. So a change in the barrier for electrons between insulators was no better than predicting none.", "caveats": ["By our own rule, a cell is partly crystallised if its cations' strongest Bragg peak is over half a perfect crystal's. Glassy ones have 0.15 to 0.4 of it, and some lie between.", "The hybrid's gaps of these glasses can miss those of real films by about 2 eV either way. Silica's is 9.9 eV against a measured 8.9 (Afanas'ev and Stesmans, 2000), and MgO's barriers on GaN are 2.3 eV for holes and 0.1 for electrons, against a measured 1.2 and 2.8 (Supardan and colleagues, 2019)."], "against_photoemission": "This very pair wasn't compared. In the check's TiO₂ on GaN, the insulator's conduction edge over the channel's valence edge is 0.53 eV above one group's measured value, and the barrier for holes is 0.34 eV above one group's measured value. Nitrogen moves the valence edge, and this design may miss by another amount.", "quench_ps": 14.1, "partly_crystallised": false, "strongest_bragg_peak_of_the_cations": 0.197, "barriers_ev": {"electrons": 0.573, "holes": 0.184}, "r2scan_gap_at_one_k_point_ev": 1.199, "largest_force_left_ev_angstrom": 0.133, "structure_from_learned_potential": {"lattice_angstrom": [[9.567, 5.524, 0.0], [-9.567, 5.524, 0.0], [0.0, 0.0, 45.768]], "sites_fractional": [["Ga", 0.0001, 0.501, 0.6139], ["Ga", 0.1699, 0.8371, 0.6105], ["Ga", 0.9994, 0.0021, 0.6113], ["Ga", 0.1697, 0.3418, 0.6135], ["Ga", 0.3361, 0.67, 0.6112], ["Ga", 0.3348, 0.1702, 0.6148], ["Ga", 0.5009, 0.5024, 0.6128], ["Ga", 0.6692, 0.84, 0.6125], ["Ga", 0.5053, 0.0059, 0.6106], ["Ga", 0.6661, 0.3353, 0.6123], ["Ga", 0.8346, 0.6698, 0.6116], ["Ga", 0.8353, 0.1688, 0.6136], ["N", 0.1661, 0.6666, 0.599], ["N", 0.337, 0.0065, 0.5989], ["N", 0.1684, 0.1707, 0.5997], ["N", 0.3354, 0.5024, 0.5981], ["N", 0.5025, 0.8371, 0.5976], ["N", 0.4999, 0.3353, 0.599], ["N", 0.6675, 0.671, 0.5996], ["N", 0.8349, 0.004, 0.5981], ["N", 0.6726, 0.1732, 0.5982], ["N", 0.834, 0.5013, 0.5991], ["N", 0.0015, 0.8368, 0.5984], ["N", 0.0012, 0.3365, 0.5993], ["Ga", 0.1662, 0.6657, 0.5561], ["Ga", 0.3343, 0.0018, 0.5561], ["Ga", 0.1676, 0.1678, 0.5567], ["Ga", 0.3334, 0.4998, 0.5559], ["Ga", 0.5006, 0.8337, 0.5556], ["Ga", 0.4997, 0.3332, 0.5564], ["Ga", 0.6663, 0.6671, 0.5564], ["Ga", 0.8333, 0.0009, 0.5559], ["Ga", 0.6682, 0.1679, 0.5559], ["Ga", 0.8336, 0.4996, 0.5563], ["Ga", 1.0, 0.8339, 0.5557], ["Ga", 0.0002, 0.3336, 0.5566], ["N", 0.0, 0.5, 0.5423], ["N", 0.1667, 0.8333, 0.5423], ["N", 0.0, 0.0, 0.5423], ["N", 0.1667, 0.3333, 0.5423], ["N", 0.3333, 0.6667, 0.5423], ["N", 0.3333, 0.1667, 0.5423], ["N", 0.5, 0.5, 0.5423], ["N", 0.6667, 0.8333, 0.5423], ["N", 0.5, 0.0, 0.5423], ["N", 0.6667, 0.3333, 0.5423], ["N", 0.8333, 0.6667, 0.5423], ["N", 0.8333, 0.1667, 0.5423], ["Ga", 0.0, 0.5, 0.4996], ["Ga", 0.1667, 0.8333, 0.4996], ["Ga", 0.0, 0.0, 0.4996], ["Ga", 0.1667, 0.3333, 0.4996], ["Ga", 0.3333, 0.6667, 0.4996], ["Ga", 0.3333, 0.1667, 0.4996], ["Ga", 0.5, 0.5, 0.4996], ["Ga", 0.6667, 0.8333, 0.4996], ["Ga", 0.5, 0.0, 0.4996], ["Ga", 0.6667, 0.3333, 0.4996], ["Ga", 0.8333, 0.6667, 0.4996], ["Ga", 0.8333, 0.1667, 0.4996], ["N", 0.1667, 0.6667, 0.4856], ["N", 0.3333, 1.0, 0.4856], ["N", 0.1667, 0.1667, 0.4856], ["N", 0.3333, 0.5, 0.4856], ["N", 0.5, 0.8333, 0.4856], ["N", 0.5, 0.3333, 0.4856], ["N", 0.6667, 0.6667, 0.4856], ["N", 0.8333, 1.0, 0.4856], ["N", 0.6667, 0.1667, 0.4856], ["N", 0.8333, 0.5, 0.4856], ["N", 0.0, 0.8333, 0.4856], ["N", 1.0, 0.3333, 0.4856], ["Ga", 0.1667, 0.6667, 0.4428], ["Ga", 0.3333, 1.0, 0.4428], ["Ga", 0.1667, 0.1667, 0.4428], ["Ga", 0.3333, 0.5, 0.4428], ["Ga", 0.5, 0.8333, 0.4428], ["Ga", 0.5, 0.3333, 0.4428], ["Ga", 0.6667, 0.6667, 0.4428], ["Ga", 0.8333, 1.0, 0.4428], ["Ga", 0.6667, 0.1667, 0.4428], ["Ga", 0.8333, 0.5, 0.4428], ["Ga", 0.0, 0.8333, 0.4428], ["Ga", 1.0, 0.3333, 0.4428], ["N", 0.0, 0.5, 0.4288], ["N", 0.1667, 0.8333, 0.4288], ["N", 0.0, 0.0, 0.4288], ["N", 0.1667, 0.3333, 0.4288], ["N", 0.3333, 0.6667, 0.4288], ["N", 0.3333, 0.1667, 0.4288], ["N", 0.5, 0.5, 0.4288], ["N", 0.6667, 0.8333, 0.4288], ["N", 0.5, 0.0, 0.4288], ["N", 0.6667, 0.3333, 0.4288], ["N", 0.8333, 0.6667, 0.4288], ["N", 0.8333, 0.1667, 0.4288], ["Ga", 0.0, 0.5, 0.3861], ["Ga", 0.1667, 0.8333, 0.3861], ["Ga", 0.0, 0.0, 0.3861], ["Ga", 0.1667, 0.3333, 0.3861], ["Ga", 0.3333, 0.6667, 0.3861], ["Ga", 0.3333, 0.1667, 0.3861], ["Ga", 0.5, 0.5, 0.3861], ["Ga", 0.6667, 0.8333, 0.3861], ["Ga", 0.5, 0.0, 0.3861], ["Ga", 0.6667, 0.3333, 0.3861], ["Ga", 0.8333, 0.6667, 0.3861], ["Ga", 0.8333, 0.1667, 0.3861], ["N", 0.1667, 0.6667, 0.3721], ["N", 0.3333, 1.0, 0.3721], ["N", 0.1667, 0.1667, 0.3721], ["N", 0.3333, 0.5, 0.3721], ["N", 0.5, 0.8333, 0.3721], ["N", 0.5, 0.3333, 0.3721], ["N", 0.6667, 0.6667, 0.3721], ["N", 0.8333, 1.0, 0.3721], ["N", 0.6667, 0.1667, 0.3721], ["N", 0.8333, 0.5, 0.3721], ["N", 0.0, 0.8333, 0.3721], ["N", 1.0, 0.3333, 0.3721], ["H", 0.3333, 1.0, 0.3498], ["H", 0.1667, 0.1667, 0.3498], ["H", 0.3333, 0.5, 0.3498], ["H", 0.5, 0.8333, 0.3498], ["H", 0.6667, 0.6667, 0.3498], ["H", 0.6667, 0.1667, 0.3498], ["H", 0.8333, 0.5, 0.3498], ["H", 0.0, 0.8333, 0.3498], ["H", 1.0, 0.3333, 0.3498], ["Ga", 0.9842, 0.4863, 0.9989], ["Ga", 0.1645, 0.8307, 0.9995], ["Ga", 0.9986, 0.9991, 0.0008], ["Ga", 0.1635, 0.3349, 0.9978], ["Ga", 0.3317, 0.6617, 0.9975], ["Ga", 0.3308, 0.1683, 0.0001], ["Ga", 0.4996, 0.5014, 0.001], ["Ga", 0.6648, 0.8327, 0.0054], ["Ga", 0.4949, 0.9998, 0.0018], ["Ga", 0.6625, 0.3346, 0.9998], ["Ga", 0.8311, 0.6669, 0.0018], ["Ga", 0.8252, 0.1561, 0.9971], ["N", 0.1598, 0.6584, 0.011], ["N", 0.3281, 0.9997, 0.0141], ["N", 0.165, 0.1694, 0.0132], ["N", 0.3299, 0.4987, 0.0138], ["N", 0.4928, 0.831, 0.0145], ["N", 0.4963, 0.3321, 0.0147], ["N", 0.6648, 0.6637, 0.0162], ["N", 0.8341, 0.9994, 0.0157], ["N", 0.6645, 0.1674, 0.013], ["N", 0.8272, 0.4983, 0.0149], ["N", 0.0013, 0.8332, 0.0144], ["N", 0.9927, 0.3238, 0.0127], ["Ga", 0.1657, 0.6651, 0.0555], ["Ga", 0.3324, 0.0004, 0.0569], ["Ga", 0.1668, 0.1679, 0.0562], ["Ga", 0.3326, 0.4997, 0.0563], ["Ga", 0.498, 0.8324, 0.0571], ["Ga", 0.4999, 0.3332, 0.0569], ["Ga", 0.6666, 0.6653, 0.058], ["Ga", 0.8346, 0.0013, 0.0575], ["Ga", 0.6676, 0.1675, 0.0562], ["Ga", 0.8325, 0.4995, 0.057], ["Ga", 0.0005, 0.8337, 0.0569], ["Ga", 0.999, 0.3313, 0.0557], ["N", 0.0, 0.5, 0.0707], ["N", 0.1667, 0.8333, 0.0707], ["N", 0.0, 0.0, 0.0707], ["N", 0.1667, 0.3333, 0.0707], ["N", 0.3333, 0.6667, 0.0707], ["N", 0.3333, 0.1667, 0.0707], ["N", 0.5, 0.5, 0.0707], ["N", 0.6667, 0.8333, 0.0707], ["N", 0.5, 0.0, 0.0707], ["N", 0.6667, 0.3333, 0.0707], ["N", 0.8333, 0.6667, 0.0707], ["N", 0.8333, 0.1667, 0.0707], ["Ga", 0.0, 0.5, 0.1135], ["Ga", 0.1667, 0.8333, 0.1135], ["Ga", 0.0, 0.0, 0.1135], ["Ga", 0.1667, 0.3333, 0.1135], ["Ga", 0.3333, 0.6667, 0.1135], ["Ga", 0.3333, 0.1667, 0.1135], ["Ga", 0.5, 0.5, 0.1135], ["Ga", 0.6667, 0.8333, 0.1135], ["Ga", 0.5, 0.0, 0.1135], ["Ga", 0.6667, 0.3333, 0.1135], ["Ga", 0.8333, 0.6667, 0.1135], ["Ga", 0.8333, 0.1667, 0.1135], ["N", 0.1667, 0.6667, 0.1275], ["N", 0.3333, 1.0, 0.1275], ["N", 0.1667, 0.1667, 0.1275], ["N", 0.3333, 0.5, 0.1275], ["N", 0.5, 0.8333, 0.1275], ["N", 0.5, 0.3333, 0.1275], ["N", 0.6667, 0.6667, 0.1275], ["N", 0.8333, 1.0, 0.1275], ["N", 0.6667, 0.1667, 0.1275], ["N", 0.8333, 0.5, 0.1275], ["N", 0.0, 0.8333, 0.1275], ["N", 1.0, 0.3333, 0.1275], ["Ga", 0.1667, 0.6667, 0.1702], ["Ga", 0.3333, 1.0, 0.1702], ["Ga", 0.1667, 0.1667, 0.1702], ["Ga", 0.3333, 0.5, 0.1702], ["Ga", 0.5, 0.8333, 0.1702], ["Ga", 0.5, 0.3333, 0.1702], ["Ga", 0.6667, 0.6667, 0.1702], ["Ga", 0.8333, 1.0, 0.1702], ["Ga", 0.6667, 0.1667, 0.1702], ["Ga", 0.8333, 0.5, 0.1702], ["Ga", 0.0, 0.8333, 0.1702], ["Ga", 1.0, 0.3333, 0.1702], ["N", 0.0, 0.5, 0.1842], ["N", 0.1667, 0.8333, 0.1842], ["N", 0.0, 0.0, 0.1842], ["N", 0.1667, 0.3333, 0.1842], ["N", 0.3333, 0.6667, 0.1842], ["N", 0.3333, 0.1667, 0.1842], ["N", 0.5, 0.5, 0.1842], ["N", 0.6667, 0.8333, 0.1842], ["N", 0.5, 0.0, 0.1842], ["N", 0.6667, 0.3333, 0.1842], ["N", 0.8333, 0.6667, 0.1842], ["N", 0.8333, 0.1667, 0.1842], ["Ga", 0.0, 0.5, 0.227], ["Ga", 0.1667, 0.8333, 0.227], ["Ga", 0.0, 0.0, 0.227], ["Ga", 0.1667, 0.3333, 0.227], ["Ga", 0.3333, 0.6667, 0.227], ["Ga", 0.3333, 0.1667, 0.227], ["Ga", 0.5, 0.5, 0.227], ["Ga", 0.6667, 0.8333, 0.227], ["Ga", 0.5, 0.0, 0.227], ["Ga", 0.6667, 0.3333, 0.227], ["Ga", 0.8333, 0.6667, 0.227], ["Ga", 0.8333, 0.1667, 0.227], ["N", 0.1667, 0.6667, 0.241], ["N", 0.3333, 1.0, 0.241], ["N", 0.1667, 0.1667, 0.241], ["N", 0.3333, 0.5, 0.241], ["N", 0.5, 0.8333, 0.241], ["N", 0.5, 0.3333, 0.241], ["N", 0.6667, 0.6667, 0.241], ["N", 0.8333, 1.0, 0.241], ["N", 0.6667, 0.1667, 0.241], ["N", 0.8333, 0.5, 0.241], ["N", 0.0, 0.8333, 0.241], ["N", 1.0, 0.3333, 0.241], ["H", 0.3333, 1.0, 0.2633], ["H", 0.1667, 0.1667, 0.2633], ["H", 0.3333, 0.5, 0.2633], ["H", 0.5, 0.8333, 0.2633], ["H", 0.6667, 0.6667, 0.2633], ["H", 0.6667, 0.1667, 0.2633], ["H", 0.8333, 0.5, 0.2633], ["H", 0.0, 0.8333, 0.2633], ["H", 1.0, 0.3333, 0.2633], ["Ti", 0.977, 0.3142, 0.678], ["N", 0.9829, 0.7742, 0.7586], ["O", 0.1546, 0.39, 0.8915], ["O", 0.7023, 0.927, 0.7614], ["Ti", 0.84, 0.9947, 0.6783], ["O", 0.9931, 0.6144, 0.8692], ["O", 0.6719, 0.0343, 0.8676], ["O", 0.4793, 0.9977, 0.9606], ["O", 0.8664, 0.8076, 0.8609], ["O", 0.339, 0.1934, 0.9586], ["Ti", 0.2366, 0.4923, 0.9284], ["Si", 0.201, 0.8181, 0.6826], ["N", 0.3544, 0.6647, 0.9548], ["N", 0.768, 0.0708, 0.9589], ["Ti", 0.3422, 0.8224, 0.9359], ["N", 0.8807, 0.036, 0.9025], ["Si", 0.8705, 0.7709, 0.7812], ["N", 0.1705, 0.3545, 0.6557], ["Ti", 0.3888, 0.5524, 0.6748], ["O", 0.8963, 0.4119, 0.9636], ["O", 0.6363, 0.0104, 0.7009], ["O", 0.468, 0.8164, 0.7422], ["O", 0.1754, 0.6139, 0.9134], ["Si", 0.8209, 0.4167, 0.7271], ["O", 0.174, 0.0731, 0.7611], ["Si", 0.4785, 0.3389, 0.947], ["N", 0.2151, 0.3156, 0.7515], ["O", 0.2078, 0.5507, 0.7853], ["O", 0.876, 0.2837, 0.8555], ["O", 0.6162, 0.3286, 0.9587], ["Ti", 0.9047, 0.5883, 0.6767], ["O", 0.5519, 0.5718, 0.8135], ["Si", 0.4975, 0.1166, 0.8292], ["O", 0.396, 0.1379, 0.805], ["Ti", 0.8322, 0.6773, 0.9246], ["Ti", 0.5584, 0.5372, 0.7772], ["O", 0.9757, 0.5268, 0.7393], ["O", 0.7707, 0.5047, 0.7053], ["N", 0.9537, 0.1579, 0.7648], ["Ti", 0.996, 0.9829, 0.8807], ["N", 0.0538, 0.7305, 0.7009], ["N", 0.3588, 0.8728, 0.6947], ["N", 0.4539, 0.5795, 0.7514], ["Ti", 0.5363, 0.6694, 0.9422], ["O", 0.4458, 0.1321, 0.8608], ["O", 0.6912, 0.8783, 0.6529], ["Ti", 0.4893, 0.007, 0.7222], ["O", 0.8535, 0.6706, 0.9621], ["O", 0.8332, 0.6841, 0.8129], ["N", 0.8426, 0.1734, 0.6558], ["Ti", 0.6283, 0.7837, 0.7359], ["O", 0.6073, 0.5623, 0.8706], ["Si", 0.6386, 0.9659, 0.8359], ["O", 0.1641, 0.3711, 0.9575], ["O", 0.8904, 0.9201, 0.7928], ["Ti", 0.1331, 0.9734, 0.9386], ["O", 0.6672, 0.8046, 0.9661], ["Ti", 0.0025, 0.7415, 0.8426], ["Ti", 0.1535, 0.1881, 0.6685], ["Si", 0.0475, 0.6997, 0.7391], ["O", 0.4182, 0.5498, 0.9079], ["O", 0.3514, 0.3655, 0.8632], ["O", 0.9948, 0.0193, 0.6525], ["O", 0.1875, 0.0795, 0.9032], ["Ti", 0.0586, 0.5019, 0.8831], ["O", 0.3047, 0.8961, 0.9039], ["Ti", 0.0965, 0.3287, 0.7837], ["N", 0.5203, 0.1744, 0.7004], ["O", 0.7167, 0.6954, 0.762], ["N", 0.8357, 0.3078, 0.7026], ["N", 0.3718, 0.6816, 0.6517], ["Ti", 0.3072, 0.6584, 0.7498], ["O", 0.5423, 0.014, 0.6499], ["Ti", 0.8282, 0.9537, 0.9408], ["O", 0.7118, 0.7443, 0.9192], ["Ti", 0.2799, 0.0108, 0.8789], ["O", 0.7891, 0.8803, 0.7094], ["O", 0.999, 0.8397, 0.913], ["O", 0.1733, 0.8398, 0.6501], ["Ti", 0.7842, 0.3625, 0.9324], ["O", 0.629, 0.8151, 0.8363], ["O", 0.9825, 0.4888, 0.6554], ["Si", 0.4661, 0.4549, 0.8882], ["N", 0.5015, 0.497, 0.9593], ["Si", 0.6193, 0.0359, 0.94], ["O", 0.922, 0.3666, 0.9061], ["O", 0.2637, 0.5284, 0.7145], ["Si", 0.8284, 0.0219, 0.7843], ["N", 0.7753, 0.0792, 0.8131], ["O", 0.5335, 0.8805, 0.9234], ["O", 0.7188, 0.3571, 0.7546], ["Ti", 0.2834, 0.2091, 0.7861], ["O", 0.7776, 0.503, 0.9124], ["N", 0.3269, 0.1855, 0.657], ["Ti", 0.6703, 0.1824, 0.6778], ["O", 0.5101, 0.0812, 0.7588], ["O", 0.8451, 0.6636, 0.6515], ["Si", 0.8207, 0.2529, 0.8216], ["Si", 0.0962, 0.5358, 0.8127], ["O", 0.2107, 0.7467, 0.7465], ["O", 0.1524, 0.5025, 0.8439], ["Ti", 0.6914, 0.6928, 0.842], ["Ti", 0.0697, 0.1361, 0.74], ["O", 0.4764, 0.3471, 0.9111], ["O", 0.4932, 0.4915, 0.6535], ["N", 0.9616, 0.3743, 0.802], ["N", 0.0035, 0.9974, 0.959], ["N", 0.6763, 0.1726, 0.9167], ["Ti", 0.4836, 0.3011, 0.6779], ["N", 0.0261, 0.1658, 0.6992], ["O", 0.1984, 0.8603, 0.9583], ["N", 0.6591, 0.2443, 0.8152], ["O", 0.5235, 0.7091, 0.6959], ["N", 0.1928, 0.2804, 0.81], ["Ti", 0.5756, 0.2419, 0.7781], ["Ti", 0.1773, 0.3248, 0.8539], ["Ti", 0.4997, 0.8478, 0.6719], ["O", 0.4734, 0.3425, 0.7706], ["O", 0.0602, 0.1401, 0.8578], ["O", 0.4954, 0.9665, 0.8258], ["N", 0.1382, 0.9189, 0.8531], ["Ti", 0.81, 0.1661, 0.8907], ["Si", 0.3358, 0.442, 0.7306], ["O", 0.08, 0.6713, 0.8146], ["O", 0.3885, 0.3853, 0.703], ["O", 0.6408, 0.3163, 0.6534]]}, "structure_after_r2scan": {"lattice_angstrom": [[9.567, 5.524, 0.0], [-9.567, 5.524, 0.0], [0.0, 0.0, 45.768]], "sites_fractional": [["Ga", 0.0004, 0.5008, 0.6142], ["Ga", 0.1702, 0.8357, 0.6109], ["Ga", 0.9989, 0.0011, 0.6116], ["Ga", 0.1697, 0.3412, 0.6139], ["Ga", 0.3368, 0.6691, 0.6119], ["Ga", 0.3341, 0.1684, 0.6153], ["Ga", 0.501, 0.501, 0.6131], ["Ga", 0.6704, 0.8397, 0.6129], ["Ga", 0.5058, 0.0047, 0.6112], ["Ga", 0.6656, 0.334, 0.6125], ["Ga", 0.8352, 0.6693, 0.6122], ["Ga", 0.8357, 0.1683, 0.6136], ["N", 0.1669, 0.6658, 0.5991], ["N", 0.3371, 0.005, 0.5993], ["N", 0.1683, 0.17, 0.5999], ["N", 0.3361, 0.502, 0.5983], ["N", 0.5034, 0.8365, 0.5979], ["N", 0.4994, 0.3337, 0.5992], ["N", 0.668, 0.6702, 0.5999], ["N", 0.835, 0.0034, 0.5981], ["N", 0.6722, 0.1723, 0.5983], ["N", 0.8339, 0.5008, 0.5994], ["N", 0.0023, 0.8362, 0.5987], ["N", 0.0015, 0.3366, 0.5993], ["Ga", 0.1664, 0.6656, 0.5563], ["Ga", 0.3343, 0.0017, 0.5564], ["Ga", 0.1676, 0.1678, 0.5569], ["Ga", 0.3335, 0.4997, 0.5562], ["Ga", 0.5006, 0.8336, 0.5559], ["Ga", 0.4995, 0.333, 0.5566], ["Ga", 0.6664, 0.6672, 0.5567], ["Ga", 0.8333, 0.0008, 0.556], ["Ga", 0.6681, 0.1678, 0.5561], ["Ga", 0.8336, 0.4996, 0.5565], ["Ga", 0.0001, 0.8338, 0.556], ["Ga", 0.0002, 0.3337, 0.5567], ["N", 0.0, 0.5, 0.5423], ["N", 0.1667, 0.8333, 0.5423], ["N", 0.0, 0.0, 0.5423], ["N", 0.1667, 0.3333, 0.5423], ["N", 0.3333, 0.6667, 0.5423], ["N", 0.3333, 0.1667, 0.5423], ["N", 0.5, 0.5, 0.5423], ["N", 0.6667, 0.8333, 0.5423], ["N", 0.5, 0.0, 0.5423], ["N", 0.6667, 0.3333, 0.5423], ["N", 0.8333, 0.6667, 0.5423], ["N", 0.8333, 0.1667, 0.5423], ["Ga", 0.0, 0.5, 0.4996], ["Ga", 0.1667, 0.8333, 0.4996], ["Ga", 0.0, 0.0, 0.4996], ["Ga", 0.1667, 0.3333, 0.4996], ["Ga", 0.3333, 0.6667, 0.4996], ["Ga", 0.3333, 0.1667, 0.4996], ["Ga", 0.5, 0.5, 0.4996], ["Ga", 0.6667, 0.8333, 0.4996], ["Ga", 0.5, 0.0, 0.4996], ["Ga", 0.6667, 0.3333, 0.4996], ["Ga", 0.8333, 0.6667, 0.4996], ["Ga", 0.8333, 0.1667, 0.4996], ["N", 0.1667, 0.6667, 0.4856], ["N", 0.3333, 1.0, 0.4856], ["N", 0.1667, 0.1667, 0.4856], ["N", 0.3333, 0.5, 0.4856], ["N", 0.5, 0.8333, 0.4856], ["N", 0.5, 0.3333, 0.4856], ["N", 0.6667, 0.6667, 0.4856], ["N", 0.8333, 1.0, 0.4856], ["N", 0.6667, 0.1667, 0.4856], ["N", 0.8333, 0.5, 0.4856], ["N", 0.0, 0.8333, 0.4856], ["N", 1.0, 0.3333, 0.4856], ["Ga", 0.1667, 0.6667, 0.4428], ["Ga", 0.3333, 1.0, 0.4428], ["Ga", 0.1667, 0.1667, 0.4428], ["Ga", 0.3333, 0.5, 0.4428], ["Ga", 0.5, 0.8333, 0.4428], ["Ga", 0.5, 0.3333, 0.4428], ["Ga", 0.6667, 0.6667, 0.4428], ["Ga", 0.8333, 1.0, 0.4428], ["Ga", 0.6667, 0.1667, 0.4428], ["Ga", 0.8333, 0.5, 0.4428], ["Ga", 0.0, 0.8333, 0.4428], ["Ga", 1.0, 0.3333, 0.4428], ["N", 0.0, 0.5, 0.4288], ["N", 0.1667, 0.8333, 0.4288], ["N", 0.0, 0.0, 0.4288], ["N", 0.1667, 0.3333, 0.4288], ["N", 0.3333, 0.6667, 0.4288], ["N", 0.3333, 0.1667, 0.4288], ["N", 0.5, 0.5, 0.4288], ["N", 0.6667, 0.8333, 0.4288], ["N", 0.5, 0.0, 0.4288], ["N", 0.6667, 0.3333, 0.4288], ["N", 0.8333, 0.6667, 0.4288], ["N", 0.8333, 0.1667, 0.4288], ["Ga", 0.0, 0.5, 0.3861], ["Ga", 0.1667, 0.8333, 0.3861], ["Ga", 0.0, 0.0, 0.3861], ["Ga", 0.1667, 0.3333, 0.3861], ["Ga", 0.3333, 0.6667, 0.3861], ["Ga", 0.3333, 0.1667, 0.3861], ["Ga", 0.5, 0.5, 0.3861], ["Ga", 0.6667, 0.8333, 0.3861], ["Ga", 0.5, 0.0, 0.3861], ["Ga", 0.6667, 0.3333, 0.3861], ["Ga", 0.8333, 0.6667, 0.3861], ["Ga", 0.8333, 0.1667, 0.3861], ["N", 0.1667, 0.6667, 0.3721], ["N", 0.3333, 1.0, 0.3721], ["N", 0.1667, 0.1667, 0.3721], ["N", 0.3333, 0.5, 0.3721], ["N", 0.5, 0.8333, 0.3721], ["N", 0.5, 0.3333, 0.3721], ["N", 0.6667, 0.6667, 0.3721], ["N", 0.8333, 1.0, 0.3721], ["N", 0.6667, 0.1667, 0.3721], ["N", 0.8333, 0.5, 0.3721], ["N", 0.0, 0.8333, 0.3721], ["N", 1.0, 0.3333, 0.3721], ["H", 0.3333, 1.0, 0.3498], ["H", 0.1667, 0.1667, 0.3498], ["H", 0.3333, 0.5, 0.3498], ["H", 0.5, 0.8333, 0.3498], ["H", 0.6667, 0.6667, 0.3498], ["H", 0.6667, 0.1667, 0.3498], ["H", 0.8333, 0.5, 0.3498], ["H", 0.0, 0.8333, 0.3498], ["H", 1.0, 0.3333, 0.3498], ["Ga", 0.9853, 0.4857, 0.999], ["Ga", 0.1658, 0.8302, 0.9996], ["Ga", 0.0009, 0.999, 0.0008], ["Ga", 0.1649, 0.3349, 0.9979], ["Ga", 0.333, 0.661, 0.9975], ["Ga", 0.3327, 0.1686, 0.0], ["Ga", 0.5013, 0.5007, 0.0011], ["Ga", 0.6657, 0.8321, 0.0052], ["Ga", 0.496, 0.9995, 0.0015], ["Ga", 0.6639, 0.3341, 0.9997], ["Ga", 0.8323, 0.6668, 0.0016], ["Ga", 0.826, 0.155, 0.997], ["N", 0.161, 0.6579, 0.0111], ["N", 0.3296, 0.9998, 0.0141], ["N", 0.167, 0.1697, 0.0132], ["N", 0.3315, 0.4983, 0.0139], ["N", 0.4942, 0.8312, 0.0144], ["N", 0.4982, 0.3317, 0.0148], ["N", 0.6664, 0.6635, 0.0163], ["N", 0.8355, 0.9985, 0.0156], ["N", 0.6656, 0.1669, 0.0129], ["N", 0.8282, 0.4981, 0.0148], ["N", 0.0026, 0.8325, 0.0145], ["N", 0.9939, 0.3234, 0.0128], ["Ga", 0.1658, 0.6649, 0.0554], ["Ga", 0.3326, 0.0004, 0.0567], ["Ga", 0.167, 0.1681, 0.0562], ["Ga", 0.3327, 0.4997, 0.0563], ["Ga", 0.498, 0.8325, 0.057], ["Ga", 0.5, 0.3332, 0.0569], ["Ga", 0.6668, 0.6653, 0.0579], ["Ga", 0.8348, 0.0013, 0.0573], ["Ga", 0.6677, 0.1675, 0.0561], ["Ga", 0.8326, 0.4996, 0.0569], ["Ga", 0.0005, 0.8335, 0.0568], ["Ga", 0.9991, 0.3312, 0.0557], ["N", 0.0, 0.5, 0.0707], ["N", 0.1667, 0.8333, 0.0707], ["N", 0.0, 0.0, 0.0707], ["N", 0.1667, 0.3333, 0.0707], ["N", 0.3333, 0.6667, 0.0707], ["N", 0.3333, 0.1667, 0.0707], ["N", 0.5, 0.5, 0.0707], ["N", 0.6667, 0.8333, 0.0707], ["N", 0.5, 0.0, 0.0707], ["N", 0.6667, 0.3333, 0.0707], ["N", 0.8333, 0.6667, 0.0707], ["N", 0.8333, 0.1667, 0.0707], ["Ga", 0.0, 0.5, 0.1135], ["Ga", 0.1667, 0.8333, 0.1135], ["Ga", 0.0, 0.0, 0.1135], ["Ga", 0.1667, 0.3333, 0.1135], ["Ga", 0.3333, 0.6667, 0.1135], ["Ga", 0.3333, 0.1667, 0.1135], ["Ga", 0.5, 0.5, 0.1135], ["Ga", 0.6667, 0.8333, 0.1135], ["Ga", 0.5, 0.0, 0.1135], ["Ga", 0.6667, 0.3333, 0.1135], ["Ga", 0.8333, 0.6667, 0.1135], ["Ga", 0.8333, 0.1667, 0.1135], ["N", 0.1667, 0.6667, 0.1275], ["N", 0.3333, 1.0, 0.1275], ["N", 0.1667, 0.1667, 0.1275], ["N", 0.3333, 0.5, 0.1275], ["N", 0.5, 0.8333, 0.1275], ["N", 0.5, 0.3333, 0.1275], ["N", 0.6667, 0.6667, 0.1275], ["N", 0.8333, 1.0, 0.1275], ["N", 0.6667, 0.1667, 0.1275], ["N", 0.8333, 0.5, 0.1275], ["N", 0.0, 0.8333, 0.1275], ["N", 1.0, 0.3333, 0.1275], ["Ga", 0.1667, 0.6667, 0.1702], ["Ga", 0.3333, 1.0, 0.1702], ["Ga", 0.1667, 0.1667, 0.1702], ["Ga", 0.3333, 0.5, 0.1702], ["Ga", 0.5, 0.8333, 0.1702], ["Ga", 0.5, 0.3333, 0.1702], ["Ga", 0.6667, 0.6667, 0.1702], ["Ga", 0.8333, 1.0, 0.1702], ["Ga", 0.6667, 0.1667, 0.1702], ["Ga", 0.8333, 0.5, 0.1702], ["Ga", 0.0, 0.8333, 0.1702], ["Ga", 1.0, 0.3333, 0.1702], ["N", 0.0, 0.5, 0.1842], ["N", 0.1667, 0.8333, 0.1842], ["N", 0.0, 0.0, 0.1842], ["N", 0.1667, 0.3333, 0.1842], ["N", 0.3333, 0.6667, 0.1842], ["N", 0.3333, 0.1667, 0.1842], ["N", 0.5, 0.5, 0.1842], ["N", 0.6667, 0.8333, 0.1842], ["N", 0.5, 0.0, 0.1842], ["N", 0.6667, 0.3333, 0.1842], ["N", 0.8333, 0.6667, 0.1842], ["N", 0.8333, 0.1667, 0.1842], ["Ga", 0.0, 0.5, 0.227], ["Ga", 0.1667, 0.8333, 0.227], ["Ga", 0.0, 0.0, 0.227], ["Ga", 0.1667, 0.3333, 0.227], ["Ga", 0.3333, 0.6667, 0.227], ["Ga", 0.3333, 0.1667, 0.227], ["Ga", 0.5, 0.5, 0.227], ["Ga", 0.6667, 0.8333, 0.227], ["Ga", 0.5, 0.0, 0.227], ["Ga", 0.6667, 0.3333, 0.227], ["Ga", 0.8333, 0.6667, 0.227], ["Ga", 0.8333, 0.1667, 0.227], ["N", 0.1667, 0.6667, 0.241], ["N", 0.3333, 1.0, 0.241], ["N", 0.1667, 0.1667, 0.241], ["N", 0.3333, 0.5, 0.241], ["N", 0.5, 0.8333, 0.241], ["N", 0.5, 0.3333, 0.241], ["N", 0.6667, 0.6667, 0.241], ["N", 0.8333, 1.0, 0.241], ["N", 0.6667, 0.1667, 0.241], ["N", 0.8333, 0.5, 0.241], ["N", 0.0, 0.8333, 0.241], ["N", 1.0, 0.3333, 0.241], ["H", 0.3333, 1.0, 0.2633], ["H", 0.1667, 0.1667, 0.2633], ["H", 0.3333, 0.5, 0.2633], ["H", 0.5, 0.8333, 0.2633], ["H", 0.6667, 0.6667, 0.2633], ["H", 0.6667, 0.1667, 0.2633], ["H", 0.8333, 0.5, 0.2633], ["H", 0.0, 0.8333, 0.2633], ["H", 1.0, 0.3333, 0.2633], ["Ti", 0.9771, 0.3126, 0.6777], ["N", 0.9904, 0.7716, 0.7601], ["O", 0.1585, 0.3879, 0.8916], ["O", 0.7059, 0.9208, 0.7621], ["Ti", 0.8383, 0.9935, 0.6798], ["O", 0.9952, 0.6135, 0.8701], ["O", 0.675, 0.0249, 0.8679], ["O", 0.4814, 0.9952, 0.9605], ["O", 0.8699, 0.8049, 0.8605], ["O", 0.3433, 0.1937, 0.9589], ["Ti", 0.2388, 0.4887, 0.9284], ["Si", 0.2078, 0.8161, 0.6831], ["N", 0.3561, 0.6614, 0.9552], ["N", 0.7672, 0.0637, 0.9594], ["Ti", 0.3423, 0.8181, 0.9354], ["N", 0.884, 0.0353, 0.9032], ["Si", 0.8742, 0.7666, 0.7817], ["N", 0.169, 0.3506, 0.656], ["Ti", 0.39, 0.5481, 0.6752], ["O", 0.8984, 0.4098, 0.9638], ["O", 0.6452, 0.0084, 0.7004], ["O", 0.4735, 0.8106, 0.7421], ["O", 0.1809, 0.6141, 0.9132], ["Si", 0.825, 0.4159, 0.7269], ["O", 0.1718, 0.0651, 0.7613], ["Si", 0.4826, 0.3381, 0.9469], ["N", 0.218, 0.3103, 0.7518], ["O", 0.2116, 0.5451, 0.7858], ["O", 0.8737, 0.2807, 0.8553], ["O", 0.6201, 0.3273, 0.9588], ["Ti", 0.9124, 0.5933, 0.6768], ["O", 0.5558, 0.562, 0.8134], ["Si", 0.4992, 0.1121, 0.8285], ["O", 0.3972, 0.1311, 0.8045], ["Ti", 0.8327, 0.6757, 0.9242], ["Ti", 0.5657, 0.5305, 0.7771], ["O", 0.9792, 0.5241, 0.7395], ["O", 0.7789, 0.5067, 0.7051], ["N", 0.9573, 0.1529, 0.7652], ["Ti", 0.9957, 0.981, 0.8807], ["N", 0.0616, 0.7326, 0.702], ["N", 0.365, 0.8701, 0.6954], ["N", 0.4587, 0.5737, 0.7519], ["Ti", 0.5379, 0.6669, 0.9418], ["O", 0.4512, 0.1316, 0.8604], ["O", 0.6911, 0.8761, 0.6532], ["Ti", 0.4992, 0.0042, 0.7221], ["O", 0.8547, 0.6726, 0.9619], ["O", 0.8343, 0.6775, 0.8131], ["N", 0.8421, 0.1744, 0.6555], ["Ti", 0.632, 0.7778, 0.7366], ["O", 0.6119, 0.5602, 0.8709], ["Si", 0.6406, 0.9606, 0.8356], ["O", 0.1663, 0.3695, 0.9578], ["O", 0.8923, 0.9142, 0.794], ["Ti", 0.1358, 0.9693, 0.9379], ["O", 0.667, 0.7993, 0.9663], ["Ti", 0.006, 0.7383, 0.8427], ["Ti", 0.15, 0.1826, 0.6684], ["Si", 0.053, 0.6972, 0.7399], ["O", 0.4211, 0.5459, 0.908], ["O", 0.3534, 0.3599, 0.8637], ["O", 0.9922, 0.0178, 0.6524], ["O", 0.1877, 0.0775, 0.9028], ["Ti", 0.0614, 0.5004, 0.8829], ["O", 0.3048, 0.9011, 0.905], ["Ti", 0.1001, 0.3249, 0.7837], ["N", 0.5248, 0.1717, 0.7007], ["O", 0.7224, 0.692, 0.7619], ["N", 0.8376, 0.3047, 0.7028], ["N", 0.3711, 0.6775, 0.6524], ["Ti", 0.3124, 0.6545, 0.7501], ["O", 0.5433, 0.0109, 0.6503], ["Ti", 0.8321, 0.951, 0.9412], ["O", 0.7146, 0.7455, 0.9193], ["Ti", 0.2846, 0.0137, 0.8786], ["O", 0.7917, 0.877, 0.71], ["O", 0.999, 0.8383, 0.9128], ["O", 0.1731, 0.8282, 0.6505], ["Ti", 0.7885, 0.361, 0.9321], ["O", 0.6287, 0.8083, 0.8356], ["O", 0.9843, 0.4905, 0.6557], ["Si", 0.4697, 0.4518, 0.888], ["N", 0.5053, 0.4958, 0.9595], ["Si", 0.6208, 0.0323, 0.9398], ["O", 0.926, 0.3647, 0.9062], ["O", 0.2684, 0.5226, 0.7148], ["Si", 0.832, 0.0164, 0.7848], ["N", 0.7785, 0.0747, 0.8134], ["O", 0.5334, 0.8766, 0.9234], ["O", 0.7202, 0.3574, 0.7542], ["Ti", 0.2844, 0.2029, 0.786], ["O", 0.7799, 0.5008, 0.9126], ["N", 0.3229, 0.1769, 0.6576], ["Ti", 0.672, 0.1799, 0.677], ["O", 0.5152, 0.0718, 0.7588], ["O", 0.8481, 0.6666, 0.6521], ["Si", 0.8222, 0.2485, 0.8211], ["Si", 0.0991, 0.5316, 0.8127], ["O", 0.2156, 0.742, 0.7475], ["O", 0.1538, 0.499, 0.8443], ["Ti", 0.6945, 0.6888, 0.8416], ["Ti", 0.0731, 0.1327, 0.74], ["O", 0.4809, 0.3454, 0.9112], ["O", 0.4907, 0.4845, 0.6535], ["N", 0.9651, 0.3698, 0.8021], ["N", 0.0078, 0.9954, 0.9592], ["N", 0.6807, 0.1699, 0.9168], ["Ti", 0.4819, 0.2938, 0.6778], ["N", 0.0235, 0.1607, 0.6992], ["O", 0.1994, 0.857, 0.9586], ["N", 0.6604, 0.2398, 0.8145], ["O", 0.5251, 0.7042, 0.6958], ["N", 0.1967, 0.2769, 0.8101], ["Ti", 0.5773, 0.2354, 0.7771], ["Ti", 0.1806, 0.3234, 0.8539], ["Ti", 0.5044, 0.8429, 0.6716], ["O", 0.4742, 0.3352, 0.7708], ["O", 0.0613, 0.1391, 0.8584], ["O", 0.4976, 0.9621, 0.826], ["N", 0.1429, 0.9135, 0.8536], ["Ti", 0.8121, 0.1624, 0.89], ["Si", 0.3404, 0.4369, 0.731], ["O", 0.0834, 0.667, 0.8152], ["O", 0.3943, 0.38, 0.7038], ["O", 0.6383, 0.3113, 0.6534]]}, "definitions": "The barrier for holes is the channel's valence edge less the insulator's, and that for electrons is the insulator's conduction edge less the channel's. By our own rule, the glass's valence edge passes over one filled level for every 20 anions, which in oxides usually puts it 0.2 to 0.7 eV under the highest, and with nitrogen can put it further. Its conduction edge passes over up to as many empty levels that are spread over fewer than ten atoms.", "run_times": ["r²SCAN and HSE06 on the channel's crystal (4 atoms): 11 s on 16 vCPUs (Intel Xeon).", "melt, quench and vibrations of the glass with PET-MAD, 6 runs (110 atoms): 1,357 to 1,511 s each on 4 vCPUs (Intel Xeon).", "r²SCAN relaxation of the glass in the DFT code, 6 runs (110 atoms): 198 to 431 s each on 16 vCPUs (AMD EPYC, Intel Xeon).", "levels of the glass in the DFT code, once with HSE06 and twice with dielectric-dependent PBE0, 6 runs (110 atoms): 346 to 658 s each on 16 vCPUs (AMD EPYC, Intel Xeon).", "melt and quench of the insulator on the channel with PET-MAD, 10 runs (294 atoms): 707 to 3,909 s each on 16 vCPUs (AMD EPYC, Intel Xeon).", "r²SCAN relaxation of the stack in the DFT code, 10 runs (384 atoms): 303 to 1,377 s each on 16 vCPUs (AMD EPYC, Intel Xeon)."]}